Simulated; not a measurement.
{"material": "amorphous Ta₇₄Te₂₆ oxide", "family": "optical oxide films and glasses", "design": {"base": "Ta", "second": "Te", "second_percent": 26, "third": null, "third_percent": 0, "fourth": null, "fourth_percent": 0}, "nominal_atomic_percent": {"O": 70.33, "Ta": 21.96, "Te": 7.72}, "method": "One cell of this glass, which learned potentials quenched from the melt and DFT then relaxed. One cell's values scatter about the glass's. Springs kept the hot anions from pairing. So fast a quench leaves more disorder than a real glass has, and the composition may really crystallise or unmix. VASP then calculated the cells in r²SCAN+rVV10 at one k-point, without spin. A learned potential proposes how the ions follow a strain or a field, and directions in which it slides are pinned. That can leave one cell's modulus a fifth too high. The moduli are Voigt's averages, an upper bound. Neighbours are counted within 1.32 times the cation's usual distance to its three nearest anions, and their means are over the cations. The mean bond length averages each kind of bond's median. The formation energy is from the elements' crystals and molecules, with no correction. The electrons' responses are plain r²SCAN's. The spectrum is of independent electrons on a finer mesh, with the empty bands raised by HSE06's shift. Tauc's line is fitted where α is 30,000 to 200,000 per cm, and no gap is given where it ends well below the cells' lowest transitions. The index is at 633 nm, from ε∞ in a finite field, with that spectrum's dispersion.", "check_against_measurements": {"summary": "Against measurements on dense films and bulk glasses of oxides and oxynitrides, this method's mean error, and its root-mean-square error in a change, were: density 1% low and 5% (45 cases); Young's modulus 18% low and 21% (29 cases); index 1% high and 3% (34 cases); dielectric constant κ 3% low and 37% (76 cases); Tauc gap 13% low and 23% (31 cases, and 1 with no value). Over amorphous materials of all sorts, they were 1% high and 2% for 50 bond lengths, and 1% high and 13% for 53 coordination numbers. No formation energy or thermal conductivity was compared.", "properties": {"density": {"bar": "met", "least_change_taken_as_resolved": "12%"}, "Young's modulus": {"bar": "missed, with an error in a change of 21% (23% among films), against a bar of 11% and 64% for predicting no change", "least_change_taken_as_resolved": "26%"}, "refractive index": {"bar": "missed, with an error in a change of 4.1% among films, against a bar of 3.5% and 19% for predicting no change", "least_change_taken_as_resolved": "7%"}, "dielectric constant κ": {"bar": "missed, with an error in a change of 37% (45% among films), against a bar of 15% and 90% for predicting no change", "least_change_taken_as_resolved": "57%"}, "Tauc gap": {"bar": "missed, with an error in a change of 23%, against a bar of 9% and 39% for predicting no change", "least_change_taken_as_resolved": "26%"}, "mean bond length": {"bar": "missed, with an error in a change of 2.7% among films, against a bar of 2% and 22% for predicting no change", "least_change_taken_as_resolved": "4%"}, "mean coordination number": {"bar": "missed, with an error in a change of 13% (15% among films), against a bar of 10% and 69% for predicting no change", "least_change_taken_as_resolved": "17%"}}}, "atoms_in_the_cell": {"O": 71, "Ta": 22, "Te": 8}, "density_g_per_cm3": 6.869, "youngs_modulus_gpa": 75.07, "mean_coordination": 5.233, "mean_bond_length_angstrom": 1.966, "formation_energy_ev_per_atom": -2.553, "static_dielectric_constant": 18.098, "refractive_index": 2.103, "tauc_gap_ev": 4.295, "bulk_modulus_gpa": 45.792, "shear_modulus_gpa": 30.597, "electronic_dielectric_constant": 4.221, "hse06_gap_between_levels_at_gamma_ev": 4.398, "failures": [], "structure_from_the_learned_potential": {"cubic_cell_side_angstrom": 11.51, "positions_angstrom": {"O": [[10.588, 1.099, 6.075], [3.371, 2.789, 9.083], [10.935, 4.744, 7.556], [7.956, 10.414, 3.633], [10.211, 1.963, 8.483], [5.364, 3.771, 10.974], [9.557, 6.467, 5.13], [5.913, 1.537, 6.273], [4.834, 9.83, 7.972], [3.013, 6.495, 2.189], [2.84, 2.934, 0.144], [2.115, 0.62, 10.435], [4.294, 6.516, 9.179], [9.708, 6.048, 2.472], [5.377, 9.9, 2.469], [8.444, 11.361, 6.522], [0.669, 6.334, 5.723], [2.108, 4.067, 2.091], [7.466, 2.034, 10.885], [0.433, 5.601, 1.122], [10.311, 9.837, 8.164], [6.346, 3.474, 8.616], [3.096, 7.727, 7.491], [6.679, 7.974, 0.809], [1.938, 10.334, 1.54], [0.749, 11.3, 3.808], [7.318, 10.876, 0.881], [9.004, 8.759, 1.751], [1.205, 9.334, 6.792], [8.457, 4.47, 0.428], [9.274, 10.072, 10.889], [3.432, 10.679, 5.694], [1.251, 2.737, 7.154], [10.337, 1.72, 3.134], [4.138, 10.969, 0.34], [2.464, 9.84, 9.267], [0.412, 9.758, 10.763], [11.454, 2.881, 1.049], [8.568, 0.221, 9.197], [11.034, 8.468, 4.008], [5.916, 8.318, 9.725], [6.801, 7.944, 3.643], [0.523, 8.14, 1.481], [3.17, 0.703, 7.646], [8.78, 4.109, 9.266], [10.822, 10.446, 1.818], [5.877, 0.792, 3.612], [2.13, 5.72, 10.78], [4.627, 5.992, 4.255], [5.837, 0.678, 8.618], [6.408, 7.182, 7.011], [2.829, 8.31, 11.371], [11.296, 3.776, 4.92], [5.125, 1.656, 1.441], [8.195, 1.741, 4.581], [10.94, 4.673, 10.71], [8.913, 3.642, 6.03], [0.824, 7.624, 8.983], [4.284, 2.961, 3.921], [0.848, 2.981, 9.844], [0.492, 0.119, 8.341], [4.617, 8.237, 5.731], [7.129, 5.475, 5.263], [2.472, 4.47, 4.909], [5.017, 4.404, 2.067], [2.057, 5.144, 7.822], [6.866, 5.885, 10.394], [2.211, 8.724, 4.052], [9.814, 1.008, 0.53], [9.932, 7.266, 11.306], [5.973, 10.552, 5.752]], "Ta": [[1.1, 4.482, 6.154], [7.25, 3.96, 10.476], [2.8, 8.987, 5.791], [9.872, 0.125, 7.775], [2.423, 10.389, 11.137], [7.278, 0.064, 4.878], [9.978, 2.338, 4.92], [5.932, 7.004, 4.983], [1.909, 7.005, 0.839], [9.949, 5.637, 0.696], [8.338, 0.313, 11.142], [7.259, 9.237, 2.169], [10.617, 3.685, 9.026], [3.452, 4.684, 3.186], [1.806, 1.632, 8.573], [0.692, 9.56, 8.606], [2.354, 6.51, 8.939], [10.384, 9.076, 0.403], [4.794, 11.451, 7.025], [1.197, 3.917, 0.197], [5.035, 7.956, 8.006], [0.806, 9.707, 3.032]], "Te": [[4.274, 2.224, 10.642], [5.56, 7.047, 11.102], [7.043, 1.93, 7.817], [8.622, 5.441, 6.447], [11.344, 0.989, 1.74], [5.85, 2.78, 2.885], [11.139, 6.58, 4.021], [4.372, 11.45, 2.253]]}}, "structure_relaxed_by_dft": {"cubic_cell_side_angstrom": 11.405, "positions_angstrom": {"O": [[10.47, 1.124, 6.162], [3.32, 2.778, 8.992], [10.716, 4.842, 7.39], [7.9, 10.295, 3.518], [9.985, 1.815, 8.702], [5.342, 3.833, 10.748], [9.546, 6.376, 5.151], [5.939, 1.501, 6.096], [4.813, 9.826, 7.867], [2.999, 6.409, 2.286], [2.881, 2.913, 0.178], [2.204, 0.594, 10.28], [4.307, 6.417, 9.087], [9.609, 6.012, 2.394], [5.274, 9.798, 2.483], [8.39, 11.17, 6.394], [0.812, 6.329, 5.631], [2.039, 3.979, 2.126], [7.339, 2.049, 10.54], [0.46, 5.592, 1.095], [10.184, 9.668, 8.155], [6.327, 3.591, 8.321], [3.044, 7.638, 7.476], [6.576, 7.798, 0.821], [1.959, 10.293, 1.568], [0.908, 11.137, 4.073], [7.106, 10.672, 0.728], [8.89, 8.692, 1.671], [1.147, 9.186, 6.741], [8.407, 4.413, 0.306], [9.394, 10.223, 10.854], [3.355, 10.503, 5.585], [0.818, 2.838, 7.463], [10.491, 1.611, 3.191], [4.165, 10.893, 0.355], [2.491, 9.726, 9.17], [0.49, 9.684, 10.698], [11.136, 3.085, 1.089], [8.22, 11.403, 9.03], [10.843, 8.427, 3.95], [5.739, 8.312, 9.723], [6.751, 7.825, 3.616], [0.532, 8.088, 1.483], [3.027, 0.832, 7.327], [8.805, 4.093, 9.045], [10.74, 10.431, 1.865], [5.894, 0.786, 3.467], [2.215, 5.612, 10.779], [4.614, 5.818, 4.308], [5.583, 0.85, 8.455], [6.41, 7.189, 6.988], [2.88, 8.215, 11.276], [11.192, 3.782, 4.89], [5.15, 1.681, 1.366], [8.183, 1.714, 4.435], [10.956, 4.706, 10.448], [8.824, 3.553, 6.042], [0.81, 7.511, 9.009], [4.318, 2.863, 3.862], [0.82, 2.785, 9.959], [0.444, 0.076, 8.315], [4.546, 8.08, 5.715], [7.156, 5.408, 5.292], [2.48, 4.263, 4.962], [4.941, 4.357, 2.024], [2.002, 5.052, 7.838], [6.869, 5.915, 10.166], [2.142, 8.516, 3.967], [9.368, 1.175, 0.695], [9.889, 7.224, 11.174], [5.863, 10.45, 5.576]], "Ta": [[1.053, 4.534, 6.138], [7.256, 3.994, 10.196], [2.714, 8.806, 5.705], [9.724, 0.057, 7.778], [2.475, 10.252, 11.066], [7.263, 0.039, 4.801], [9.93, 2.305, 4.905], [5.937, 6.867, 4.991], [1.94, 6.94, 0.91], [9.907, 5.562, 0.61], [8.111, 0.277, 10.954], [7.106, 9.097, 2.14], [10.679, 3.569, 8.844], [3.417, 4.576, 3.237], [1.81, 1.557, 8.562], [0.69, 9.441, 8.564], [2.354, 6.432, 8.932], [10.334, 9.022, 0.475], [4.691, 11.381, 6.827], [1.233, 3.888, 0.219], [4.988, 7.936, 7.933], [0.794, 9.71, 3.074]], "Te": [[4.306, 2.251, 10.527], [5.481, 6.9, 10.972], [6.951, 1.945, 7.706], [8.665, 5.361, 6.527], [11.074, 1.149, 1.501], [5.876, 2.797, 2.794], [10.988, 6.561, 3.919], [4.361, 0.005, 2.253]]}}, "run_times": ["melt and quench on the learned potential PET-MAD-S 1.6 (with VASP's single points, to correct its pressure), 6 runs (98 to 101 atoms): 3,628 to 9,030 s each on 4 vCPUs (AMD EPYC, Intel Xeon).", "r²SCAN+rVV10 relaxation in VASP, 6 runs (98 to 101 atoms): 357 to 1,441 s each on 16 vCPUs (AMD EPYC, Intel Xeon).", "r²SCAN response to a field in VASP, 4 runs (98 to 101 atoms): 1,184 to 3,323 s each on 16 vCPUs (AMD EPYC, Intel Xeon).", "r²SCAN response to a field in VASP (again, by damped steps, as the Born charges had missed their sum rule), 2 runs (101 atoms): 3,050 to 3,966 s each on 16 vCPUs (AMD EPYC).", "r²SCAN+rVV10 force constants in VASP, 4 runs (98 to 101 atoms): 682 to 1,077 s each on 16 vCPUs (AMD EPYC).", "r²SCAN+rVV10 elastic constants in VASP, 6 runs (98 to 101 atoms): 624 to 1,270 s each on 16 vCPUs (AMD EPYC, Intel Xeon).", "HSE06 levels in VASP, 4 runs (98 to 101 atoms): 250 to 319 s each on 16 vCPUs (AMD EPYC, Intel Xeon).", "r²SCAN optical spectrum in VASP, 4 runs (98 to 101 atoms): 467 to 889 s each on 16 vCPUs (AMD EPYC, Intel Xeon)."]}